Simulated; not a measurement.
{"material": "Au₂Bi on AlP(001)", "family": "metallic compounds on III–V and II–VI semiconductors", "design": {"semiconductor": "AlP", "face": "(001)", "contact": "Au2Bi"}, "name": "Au₂Bi on AlP(001)", "semiconductor": "AlP", "semiconductor_face": "(001)", "contact": "Au2Bi", "contact_structure": "relaxed from COD 9013900", "contact_space_group": "Fd-3m", "spin": "none, so any magnetic order is left out", "terminating_element": null, "segregated_element": null, "method": "Periodic cells of alternating semiconductor and contact, each with two interfaces and its own orientation of the contact, which takes the strain. The learned potential PET-MAD chose each cell's endings and arrangement. Our DFT code then relaxed all but the semiconductor's middle in r²SCAN (PAW, 480 eV). A barrier joins r²SCAN's Fermi level to the bulk's HSE06 band edges through the electrostatic potential in that middle, with spin–orbit coupling in the valence edge. It and the interface energy are means of the cell's two interfaces. The interface energy is against the bulk semiconductor and the strained contact, whose strain energy is the learned potential's, at the chemical potentials given, which are in the middle of any range that is left free, and against the pure element for any added atoms. That with no reservoir has each cell at the potentials that favour it least, of those that the two crystals allow. A relaxation has settled once its forces are under 0.12 eV/Å and the next step promises under 0.03 eV, or once they are under 0.35 eV/Å and two steps have gained under 0.03 eV.", "check_against_measurements": {"summary": "This method failed its comparison with measurements on such contacts. Against 47 published barriers of cleanly laid contacts on III–V crystals, nearly all pure metals and two on an antimony-covered face, it was 0.30 eV off (root mean square), and 0.19 eV too low on average. The difference between two contacts on one crystal was 0.22 eV off, which is worse than the 0.17 eV of predicting none, though the difference between two semiconductors under one metal did beat that. These compounds, the ordered alloys and interface energies are unchecked. So these values are this method's, and aren't known to be a real contact's.", "properties": {}}, "notes": ["every interface is clean and at 0 K; the search lets the outer 3 to 4 Å of each crystal mix, which for a reactive metal can take up most or all of the contact, as that may be only 11 Å thick", "the search is short and can miss the lowest arrangement, and the barriers have no image lowering or band bending", "the k-mesh is shifted to leave out the zone's centre, so states at a band's very edge aren't sampled; a negative barrier means that the Fermi level lies in the band, and its size is rough", "VASP supplied the band edges' small steps from the k-mesh to the true extrema, and the spin–orbit shift"], "electron_barrier_eV": 0.95, "hole_barrier_eV": 1.31, "hse06_band_gap_eV": 2.26, "interface_energy_J_per_m2": 0.56, "interface_energy_with_no_reservoir_J_per_m2": 0.95, "values_are": "means over the cells", "cells_without_a_result": 0, "barrier_standard_error_eV": 0.08, "barrier_standard_error_is": "from the 0.14 eV by which such a contact's cells usually scatter", "chemical_potentials_against_the_elements_eV": {"Al": -0.75, "P": -0.75, "Au": 0.02, "Bi": 0.02}, "cells": [{"contact_face": "(110)", "contact_strains_percent": [2.3, -3.6], "area_angstrom2": 89.8, "formula": "Al54Au35Bi16P48", "electron_barrier_eV": 0.96, "hole_barrier_eV": 1.3, "interface_energy_J_per_m2": 0.56, "k_mesh": [6, 2, 1], "largest_force_eV_per_angstrom": 0.071, "relaxation_settled": true, "thickest_mixed_layer_angstrom": 0.0, "contact_atoms": 51, "contact_atoms_over_3.6_angstrom_from_the_semiconductors": 30, "structure_from_the_learned_potential": {"lattice_angstrom": [[3.869, 3.869, 0.0], [-11.608, 11.608, 0.0], [3.137, -3.626, 36.256]], "species": ["Au", "Au", "Bi", "Au", "Bi", "Bi", "Au", "Bi", "Au", "Au", "Au", "Au", "Au", "Au", "Au", "Au", "Au", "Al", "Al", "Al", "Al", "Al", "Al", "P", "P", "P", "P", "P", "P", "Al", "Al", "Al", "Al", "Al", "Al", "P", "P", "P", "P", "P", "P", "Al", "Al", "Al", "Al", "Al", "Al", "P", "P", "P", "P", "P", "P", "Al", "Al", "Al", "Al", "Al", "Al", "P", "P", "P", "P", "P", "P", "Al", "Al", "Al", "Al", "Al", "Al", "P", "P", "P", "P", "P", "P", "Al", "Al", "Al", "Al", "Al", "Al", "P", "P", "P", "P", "P", "P", "Al", "Al", "Al", "Al", "Al", "Al", "P", "P", "P", "P", "P", "P", "Al", "Al", "Al", "Al", "Al", "Al", "P", "P", "P", "P", "P", "P", "Al", "Al", "Al", "Al", "Al", "Al", "Au", "Au", "Au", "Au", "Au", "Au", "Bi", "Au", "Au", "Bi", "Bi", "Bi", "Au", "Au", "Au", "Au", "Au", "Au", "Bi", "Bi", "Bi", "Bi", "Au", "Au", "Au", "Au", "Au", "Au", "Au", "Au", "Bi", "Bi", "Bi", "Bi"], "cartesian_positions_angstrom": [[-9.434, 11.587, -16.274], [1.156, 4.172, -16.077], [-4.526, 11.056, -15.862], [0.138, 8.253, -15.109], [-4.168, 7.093, -15.561], [-0.363, 1.977, -14.752], [-7.765, 9.865, -14.84], [-7.827, 13.731, -15.082], [-3.32, 9.514, -13.755], [0.524, 5.855, -13.876], [-1.871, 7.266, -13.258], [-5.932, 8.077, -13.359], [-1.729, 4.327, -13.216], [1.952, 3.525, -13.304], [-9.789, 12.249, -13.234], [-5.857, 10.846, -13.074], [-9.654, 9.62, -12.731], [-3.931, 7.781, -11.789], [0.117, 7.661, -11.76], [-7.738, 7.752, -11.665], [3.796, 3.834, -11.649], [0.137, 3.922, -11.61], [-7.835, 11.605, -11.708], [-3.882, 5.797, -10.409], [-3.871, 9.663, -10.282], [-0.018, 1.936, -10.277], [0.052, 5.835, -10.224], [-7.747, 13.516, -10.24], [-7.746, 9.682, -10.242], [-1.955, 5.821, -8.95], [-5.782, 5.791, -8.942], [1.911, 1.928, -8.885], [-5.792, 9.672, -8.885], [-1.909, 1.957, -8.849], [-5.81, 13.53, -8.864], [-5.793, 7.72, -7.551], [-1.935, 7.739, -7.557], [-1.934, 3.909, -7.534], [1.933, 3.868, -7.523], [-5.798, 11.596, -7.512], [-9.679, 11.606, -7.518], [-3.854, 11.604, -6.158], [-7.739, 11.606, -6.151], [-3.871, 3.869, -6.164], [-3.863, 7.739, -6.166], [-0.002, -0.002, -6.148], [-0.002, 3.878, -6.153], [-7.738, 9.673, -4.788], [-7.738, 13.542, -4.788], [-3.869, 5.804, -4.788], [-3.869, 9.673, -4.788], [0.0, 1.935, -4.788], [0.0, 5.804, -4.788], [-1.935, 9.673, -3.42], [-5.804, 9.673, -3.42], [1.935, 5.804, -3.42], [-1.935, 5.804, -3.42], [-5.804, 13.542, -3.42], [-9.673, 13.542, -3.42], [-5.804, 7.738, -2.052], [-5.804, 11.608, -2.052], [-1.935, 3.869, -2.052], [-1.935, 7.738, -2.052], [-9.673, 11.608, -2.052], [1.935, 3.869, -2.052], [-3.869, 3.869, -0.684], [-3.869, 7.738, -0.684], [0.0, 0.0, -0.684], [0.0, 3.869, -0.684], [-7.738, 7.738, -0.684], [-7.738, 11.608, -0.684], [-3.869, 5.804, 0.684], [-3.869, 9.673, 0.684], [0.0, 1.935, 0.684], [0.0, 5.804, 0.684], [-7.738, 9.673, 0.684], [-7.738, 13.542, 0.684], [1.935, 5.804, 2.052], [-1.935, 5.804, 2.052], [-5.804, 13.542, 2.052], [1.935, 1.935, 2.052], [-5.804, 5.804, 2.052], [-5.804, 9.673, 2.052], [-1.935, 3.869, 3.42], [-1.935, 7.738, 3.42], [-9.673, 11.608, 3.42], [1.935, 3.869, 3.42], [-5.804, 7.738, 3.42], [-5.804, 11.608, 3.42], [0.0, 0.0, 4.788], [0.0, 3.869, 4.788], [-7.738, 7.738, 4.788], [-7.738, 11.608, 4.788], [-3.869, 3.869, 4.788], [-3.869, 7.738, 4.788], [-0.01, 1.932, 6.152], [-0.024, 5.801, 6.153], [-7.717, 9.676, 6.153], [-7.729, 13.544, 6.154], [-3.891, 5.81, 6.183], [-3.844, 9.667, 6.181], [-9.65, 9.685, 7.504], [1.935, 1.933, 7.498], [-1.957, 1.918, 7.5], [-1.95, 5.824, 7.539], [-5.789, 9.654, 7.532], [-1.934, 9.675, 7.606], [1.919, 3.856, 8.877], [-9.65, 11.618, 8.879], [-5.768, 11.615, 8.857], [-1.971, 3.853, 8.855], [-5.831, 7.768, 8.987], [-1.908, 7.716, 8.993], [0.006, 0.006, 10.234], [-7.688, 11.708, 10.232], [-0.048, 3.77, 10.224], [-3.872, 7.765, 10.363], [0.071, 7.693, 10.395], [-7.809, 7.792, 10.393], [-7.556, 13.578, 11.873], [-0.175, 1.904, 11.867], [-7.717, 9.862, 11.917], [-3.607, 9.693, 11.973], [-4.144, 5.825, 11.946], [-0.083, 5.609, 11.909], [-9.709, 11.795, 13.27], [-2.225, 3.835, 12.594], [-5.598, 11.658, 12.582], [2.011, 3.637, 13.203], [-1.962, 7.536, 13.294], [-5.782, 7.993, 13.288], [-7.141, 12.899, 14.688], [-0.648, 2.7, 14.591], [-9.774, 13.658, 16.016], [-3.955, 7.705, 15.802], [-7.761, 15.502, 15.771], [-2.053, 9.708, 15.222], [-2.753, 4.841, 15.397], [-8.678, 10.424, 16.137], [-5.199, 10.735, 15.386], [0.816, 5.19, 15.868], [-7.432, 13.157, 17.579], [-1.209, 7.345, 16.483], [-0.634, 2.261, 17.468], [-6.689, 8.226, 16.556], [-4.827, 12.745, 18.749], [0.778, 7.029, 18.593], [-6.262, 10.344, 18.316], [-1.148, 5.076, 18.189], [1.735, 3.853, 18.847], [-3.368, 9.583, 18.111], [-3.957, 6.194, 18.575], [-10.012, 11.978, 18.753]]}, "structure_relaxed_in_r2scan": {"lattice_angstrom": [[3.869, 3.869, 0.0], [-11.608, 11.608, 0.0], [3.152, -3.847, 36.289]], "species": ["Au", "Au", "Bi", "Au", "Bi", "Bi", "Au", "Bi", "Au", "Au", "Au", "Au", "Au", "Au", "Au", "Au", "Au", "Al", "Al", "Al", "Al", "Al", "Al", "P", "P", "P", "P", "P", "P", "Al", "Al", "Al", "Al", "Al", "Al", "P", "P", "P", "P", "P", "P", "Al", "Al", "Al", "Al", "Al", "Al", "P", "P", "P", "P", "P", "P", "Al", "Al", "Al", "Al", "Al", "Al", "P", "P", "P", "P", "P", "P", "Al", "Al", "Al", "Al", "Al", "Al", "P", "P", "P", "P", "P", "P", "Al", "Al", "Al", "Al", "Al", "Al", "P", "P", "P", "P", "P", "P", "Al", "Al", "Al", "Al", "Al", "Al", "P", "P", "P", "P", "P", "P", "Al", "Al", "Al", "Al", "Al", "Al", "P", "P", "P", "P", "P", "P", "Al", "Al", "Al", "Al", "Al", "Al", "Au", "Au", "Au", "Au", "Au", "Au", "Bi", "Au", "Au", "Bi", "Bi", "Bi", "Au", "Au", "Au", "Au", "Au", "Au", "Bi", "Bi", "Bi", "Bi", "Au", "Au", "Au", "Au", "Au", "Au", "Au", "Au", "Bi", "Bi", "Bi", "Bi"], "cartesian_positions_angstrom": [[-9.478, 11.715, -16.361], [1.186, 4.351, -16.063], [-4.68, 11.087, -15.902], [0.087, 8.229, -15.066], [-3.965, 7.027, -15.799], [-0.203, 1.832, -14.886], [-7.81, 9.918, -14.914], [-7.828, 13.71, -14.959], [-3.448, 9.441, -13.879], [0.524, 5.884, -13.724], [-1.867, 7.29, -13.203], [-5.933, 7.976, -13.357], [-1.717, 4.303, -13.219], [1.955, 3.544, -13.265], [-9.738, 12.199, -13.207], [-5.888, 10.777, -13.097], [-9.639, 9.552, -12.749], [-3.938, 7.771, -11.786], [0.163, 7.665, -11.719], [-7.769, 7.71, -11.692], [3.82, 3.851, -11.633], [0.16, 3.936, -11.587], [-7.791, 11.63, -11.682], [-3.883, 5.797, -10.397], [-3.871, 9.649, -10.287], [-0.018, 1.949, -10.264], [0.053, 5.84, -10.188], [-7.749, 13.531, -10.223], [-7.747, 9.665, -10.273], [-1.964, 5.822, -8.946], [-5.786, 5.787, -8.946], [1.908, 1.93, -8.88], [-5.794, 9.664, -8.903], [-1.9, 1.958, -8.831], [-5.804, 13.525, -8.874], [-5.797, 7.718, -7.553], [-1.941, 7.74, -7.55], [-1.934, 3.915, -7.521], [1.94, 3.866, -7.508], [-5.798, 11.589, -7.519], [-9.674, 11.6, -7.519], [-3.857, 11.603, -6.163], [-7.736, 11.607, -6.156], [-3.876, 3.869, -6.165], [-3.87, 7.74, -6.168], [0.003, -0.004, -6.149], [-0.0, 3.878, -6.153], [-7.738, 9.673, -4.788], [-7.738, 13.542, -4.788], [-3.869, 5.804, -4.788], [-3.869, 9.673, -4.788], [0.0, 1.935, -4.788], [0.0, 5.804, -4.788], [-1.935, 9.673, -3.42], [-5.804, 9.673, -3.42], [1.935, 5.804, -3.42], [-1.935, 5.804, -3.42], [-5.804, 13.542, -3.42], [-9.673, 13.542, -3.42], [-5.804, 7.738, -2.052], [-5.804, 11.608, -2.052], [-1.935, 3.869, -2.052], [-1.935, 7.738, -2.052], [-9.673, 11.608, -2.052], [1.935, 3.869, -2.052], [-3.869, 3.869, -0.684], [-3.869, 7.738, -0.684], [0.0, 0.0, -0.684], [0.0, 3.869, -0.684], [-7.738, 7.738, -0.684], [-7.738, 11.608, -0.684], [-3.869, 5.804, 0.684], [-3.869, 9.673, 0.684], [0.0, 1.935, 0.684], [0.0, 5.804, 0.684], [-7.738, 9.673, 0.684], [-7.738, 13.542, 0.684], [1.935, 5.804, 2.052], [-1.935, 5.804, 2.052], [-5.804, 13.542, 2.052], [1.935, 1.935, 2.052], [-5.804, 5.804, 2.052], [-5.804, 9.673, 2.052], [-1.935, 3.869, 3.42], [-1.935, 7.738, 3.42], [-9.673, 11.608, 3.42], [1.935, 3.869, 3.42], [-5.804, 7.738, 3.42], [-5.804, 11.608, 3.42], [0.0, 0.0, 4.788], [0.0, 3.869, 4.788], [-7.738, 7.738, 4.788], [-7.738, 11.608, 4.788], [-3.869, 3.869, 4.788], [-3.869, 7.738, 4.788], [-0.012, 1.932, 6.151], [-0.013, 5.807, 6.146], [-7.724, 9.674, 6.146], [-7.734, 13.548, 6.154], [-3.894, 5.816, 6.175], [-3.84, 9.668, 6.177], [-9.655, 9.699, 7.508], [1.926, 1.947, 7.509], [-1.956, 1.918, 7.514], [-1.944, 5.847, 7.515], [-5.79, 9.658, 7.516], [-1.93, 9.686, 7.607], [1.897, 3.863, 8.899], [-9.653, 11.632, 8.883], [-5.777, 11.613, 8.834], [-1.965, 3.889, 8.822], [-5.828, 7.784, 8.985], [-1.902, 7.727, 8.98], [-0.002, -0.02, 10.227], [-7.678, 11.704, 10.22], [-0.088, 3.804, 10.245], [-3.861, 7.812, 10.333], [0.094, 7.733, 10.348], [-7.822, 7.822, 10.343], [-7.43, 13.565, 11.844], [-0.273, 1.895, 11.824], [-7.998, 9.84, 11.826], [-3.523, 9.762, 11.93], [-4.247, 5.838, 11.895], [0.209, 5.707, 11.83], [-9.841, 11.933, 13.387], [-2.03, 4.02, 12.487], [-5.693, 11.506, 12.615], [2.12, 3.54, 13.267], [-2.102, 7.474, 13.253], [-5.732, 8.147, 13.37], [-7.062, 12.972, 14.66], [-0.672, 2.592, 14.602], [-9.78, 13.657, 16.014], [-3.925, 7.609, 15.725], [-7.746, 15.491, 15.938], [-2.149, 9.707, 15.053], [-2.6, 4.728, 15.3], [-8.677, 10.463, 16.236], [-5.211, 10.85, 15.434], [0.79, 5.211, 15.956], [-7.408, 13.04, 17.539], [-1.144, 7.526, 16.521], [-0.648, 2.441, 17.476], [-6.601, 8.025, 16.69], [-4.813, 12.524, 18.624], [0.766, 6.953, 18.735], [-6.348, 10.258, 18.29], [-1.347, 5.188, 18.116], [1.97, 3.544, 18.75], [-3.444, 9.259, 18.204], [-4.216, 6.094, 18.46], [-9.935, 12.011, 19.069]]}}, {"contact_face": "(110)", "contact_strains_percent": [2.3, -3.6], "area_angstrom2": 89.8, "formula": "Al53Au36Bi17P48", "electron_barrier_eV": 0.91, "hole_barrier_eV": 1.35, "interface_energy_J_per_m2": 0.6, "rough_electron_barriers_at_the_semiconductors_upper_and_lower_faces_from_the_field_in_its_middle_eV": [0.97, 0.85], "k_mesh": [4, 2, 1], "largest_force_eV_per_angstrom": 0.089, "relaxation_settled": true, "thickest_mixed_layer_angstrom": 0.0, "contact_atoms": 53, "contact_atoms_over_3.6_angstrom_from_the_semiconductors": 34, "structure_from_the_learned_potential": {"lattice_angstrom": [[7.738, 0.0, 0.0], [0.0, 11.608, 0.0], [-2.229, -0.242, 36.823]], "species": ["Au", "Au", "Bi", "Au", "Au", "Au", "Bi", "Bi", "Au", "Bi", "Au", "Au", "Au", "Au", "Au", "Bi", "Al", "Al", "Al", "Al", "Al", "P", "P", "P", "P", "P", "P", "Al", "Al", "Al", "Al", "Al", "Al", "P", "P", "P", "P", "P", "P", "Al", "Al", "Al", "Al", "Al", "Al", "P", "P", "P", "P", "P", "P", "Al", "Al", "Al", "Al", "Al", "Al", "P", "P", "P", "P", "P", "P", "Al", "Al", "Al", "Al", "Al", "Al", "P", "P", "P", "P", "P", "P", "Al", "Al", "Al", "Al", "Al", "Al", "P", "P", "P", "P", "P", "P", "Al", "Al", "Al", "Al", "Al", "Al", "P", "P", "P", "P", "P", "P", "Al", "Al", "Al", "Al", "Al", "Al", "P", "P", "P", "P", "P", "P", "Al", "Al", "Al", "Al", "Al", "Al", "Au", "Au", "Au", "Au", "Au", "Au", "Au", "Bi", "Bi", "Bi", "Bi", "Au", "Au", "Au", "Au", "Au", "Au", "Au", "Au", "Bi", "Au", "Au", "Bi", "Bi", "Bi", "Au", "Au", "Au", "Au", "Au", "Au", "Bi", "Au", "Au", "Bi", "Bi", "Bi"], "cartesian_positions_angstrom": [[5.965, 8.066, -16.232], [1.923, 10.874, -16.292], [5.229, 2.273, -15.422], [0.271, 3.757, -15.251], [7.754, 0.885, -14.942], [0.097, 6.509, -14.751], [2.95, 5.63, -14.87], [4.051, 9.703, -14.672], [7.703, 9.576, -14.546], [2.509, 2.547, -13.799], [5.517, 4.7, -13.541], [5.716, 7.64, -13.302], [2.045, 8.057, -13.29], [5.786, 11.446, -13.24], [1.918, 11.244, -13.206], [7.776, 3.942, -12.005], [0.003, 7.792, -11.826], [3.889, 7.755, -11.642], [3.869, 11.539, -11.646], [7.705, 11.594, -11.678], [4.038, 3.877, -11.711], [3.931, 1.931, -10.316], [7.717, 9.656, -10.298], [3.811, 5.786, -10.301], [3.872, 9.65, -10.212], [7.746, 1.887, -10.248], [-0.009, 5.95, -10.258], [1.978, 1.953, -8.923], [1.906, 9.669, -8.901], [5.77, 5.812, -8.92], [5.818, 9.663, -8.88], [1.913, 5.817, -8.878], [5.813, 1.92, -8.877], [1.943, 0.013, -7.548], [5.807, 3.876, -7.548], [1.933, 3.87, -7.534], [5.794, 7.726, -7.526], [1.927, 7.748, -7.515], [5.814, 11.598, -7.516], [3.872, -0.002, -6.156], [3.874, 3.872, -6.159], [3.866, 7.74, -6.148], [0.013, 0.005, -6.156], [-0.003, 3.869, -6.158], [-0.009, 7.734, -6.15], [3.869, 1.935, -4.788], [3.869, 5.804, -4.788], [3.869, 9.673, -4.788], [0.0, 1.935, -4.788], [0.0, 5.804, -4.788], [0.0, 9.673, -4.788], [5.804, 9.673, -3.42], [5.804, 1.935, -3.42], [5.804, 5.804, -3.42], [1.935, 9.673, -3.42], [1.935, 1.935, -3.42], [1.935, 5.804, -3.42], [5.804, 11.608, -2.052], [5.804, 3.869, -2.052], [5.804, 7.738, -2.052], [1.935, 11.608, -2.052], [1.935, 3.869, -2.052], [1.935, 7.738, -2.052], [0.0, 7.738, -0.684], [0.0, 0.0, -0.684], [0.0, 3.869, -0.684], [3.869, 7.738, -0.684], [3.869, 0.0, -0.684], [3.869, 3.869, -0.684], [0.0, 9.673, 0.684], [0.0, 1.935, 0.684], [0.0, 5.804, 0.684], [3.869, 9.673, 0.684], [3.869, 1.935, 0.684], [3.869, 5.804, 0.684], [1.935, 5.804, 2.052], [1.935, 9.673, 2.052], [1.935, 1.935, 2.052], [5.804, 5.804, 2.052], [5.804, 9.673, 2.052], [5.804, 1.935, 2.052], [1.935, 7.738, 3.42], [1.935, 11.608, 3.42], [1.935, 3.869, 3.42], [5.804, 7.738, 3.42], [5.804, 11.608, 3.42], [5.804, 3.869, 3.42], [3.869, 3.869, 4.788], [3.869, 7.738, 4.788], [3.869, 0.0, 4.788], [7.738, 3.869, 4.788], [7.738, 7.738, 4.788], [7.738, 0.0, 4.788], [3.859, 5.8, 6.167], [3.856, 9.672, 6.163], [3.844, 1.936, 6.162], [7.765, 5.8, 6.173], [7.738, 9.674, 6.165], [7.757, 1.937, 6.154], [5.805, 1.934, 7.472], [5.81, 5.778, 7.499], [5.794, 9.696, 7.513], [1.929, 9.647, 7.544], [1.923, 1.955, 7.567], [1.95, 5.812, 7.582], [5.827, 7.731, 8.826], [5.823, 3.828, 8.866], [1.896, 11.585, 8.905], [5.775, 0.044, 8.884], [1.945, 3.889, 8.988], [1.952, 7.746, 8.998], [3.827, 0.17, 10.266], [7.688, 7.704, 10.308], [7.698, -0.019, 10.295], [3.964, 7.821, 10.3], [3.942, 3.746, 10.329], [7.696, 3.814, 10.354], [4.567, 5.804, 11.691], [4.604, 9.834, 11.674], [7.348, 9.637, 11.88], [7.307, 5.776, 11.891], [3.327, 1.951, 11.945], [0.36, 1.863, 11.908], [5.73, 3.462, 12.629], [2.138, 6.192, 12.946], [2.167, 9.601, 13.034], [5.804, 0.504, 13.184], [6.034, 7.757, 13.828], [1.814, 0.623, 13.984], [1.616, 3.509, 13.784], [7.033, 4.958, 14.653], [4.036, 2.372, 14.808], [7.45, 10.296, 14.838], [3.4, 7.872, 15.033], [5.417, 9.26, 16.704], [5.69, 0.564, 16.203], [3.144, 4.961, 15.99], [5.746, 3.514, 16.814], [5.908, 6.365, 16.96], [2.869, 10.814, 16.363], [0.683, 2.014, 16.358], [0.714, 7.917, 16.414], [3.698, 1.84, 17.728], [3.529, 7.525, 17.812], [7.619, 10.738, 17.646], [8.263, 4.864, 17.18], [1.762, 0.527, 19.222], [1.841, 3.455, 19.168], [6.656, 7.751, 19.534], [1.572, 6.267, 19.415], [1.708, 9.188, 19.103], [6.684, 1.873, 19.269], [4.432, 4.921, 19.421], [4.588, 10.714, 19.378]]}, "structure_relaxed_in_r2scan": {"lattice_angstrom": [[7.738, 0.0, 0.0], [0.0, 11.608, 0.0], [-2.208, -0.25, 36.873]], "species": ["Au", "Au", "Bi", "Au", "Au", "Au", "Bi", "Bi", "Au", "Bi", "Au", "Au", "Au", "Au", "Au", "Bi", "Al", "Al", "Al", "Al", "Al", "P", "P", "P", "P", "P", "P", "Al", "Al", "Al", "Al", "Al", "Al", "P", "P", "P", "P", "P", "P", "Al", "Al", "Al", "Al", "Al", "Al", "P", "P", "P", "P", "P", "P", "Al", "Al", "Al", "Al", "Al", "Al", "P", "P", "P", "P", "P", "P", "Al", "Al", "Al", "Al", "Al", "Al", "P", "P", "P", "P", "P", "P", "Al", "Al", "Al", "Al", "Al", "Al", "P", "P", "P", "P", "P", "P", "Al", "Al", "Al", "Al", "Al", "Al", "P", "P", "P", "P", "P", "P", "Al", "Al", "Al", "Al", "Al", "Al", "P", "P", "P", "P", "P", "P", "Al", "Al", "Al", "Al", "Al", "Al", "Au", "Au", "Au", "Au", "Au", "Au", "Au", "Bi", "Bi", "Bi", "Bi", "Au", "Au", "Au", "Au", "Au", "Au", "Au", "Au", "Bi", "Au", "Au", "Bi", "Bi", "Bi", "Au", "Au", "Au", "Au", "Au", "Au", "Bi", "Au", "Au", "Bi", "Bi", "Bi"], "cartesian_positions_angstrom": [[5.962, 8.078, -16.255], [1.896, 10.868, -16.301], [5.288, 2.381, -15.368], [0.437, 3.756, -15.292], [7.77, 0.925, -14.957], [0.081, 6.518, -14.808], [2.893, 5.607, -14.988], [4.021, 9.714, -14.705], [7.694, 9.598, -14.556], [2.592, 2.557, -13.738], [5.382, 4.829, -13.524], [5.752, 7.704, -13.344], [1.983, 8.063, -13.282], [5.802, 11.468, -13.248], [1.922, 11.274, -13.216], [7.626, 3.917, -12.004], [-0.028, 7.792, -11.781], [3.902, 7.751, -11.685], [3.88, 11.532, -11.654], [7.722, 11.574, -11.671], [4.089, 3.842, -11.626], [3.93, 1.896, -10.28], [7.714, 9.652, -10.286], [3.823, 5.794, -10.31], [3.878, 9.64, -10.233], [7.731, 1.87, -10.254], [-0.012, 5.929, -10.269], [1.967, 1.941, -8.929], [1.919, 9.662, -8.917], [5.767, 5.814, -8.924], [5.806, 9.658, -8.884], [1.923, 5.807, -8.9], [5.815, 1.9, -8.865], [1.938, 0.001, -7.55], [5.805, 3.873, -7.549], [1.932, 3.866, -7.545], [5.793, 7.724, -7.521], [1.926, 7.738, -7.529], [5.814, 11.585, -7.502], [3.864, -0.003, -6.16], [3.87, 3.871, -6.166], [3.86, 7.739, -6.156], [0.015, 0.0, -6.156], [-0.003, 3.87, -6.165], [-0.007, 7.733, -6.157], [3.869, 1.935, -4.788], [3.869, 5.804, -4.788], [3.869, 9.673, -4.788], [0.0, 1.935, -4.788], [0.0, 5.804, -4.788], [0.0, 9.673, -4.788], [5.804, 9.673, -3.42], [5.804, 1.935, -3.42], [5.804, 5.804, -3.42], [1.935, 9.673, -3.42], [1.935, 1.935, -3.42], [1.935, 5.804, -3.42], [5.804, 11.608, -2.052], [5.804, 3.869, -2.052], [5.804, 7.738, -2.052], [1.935, 11.608, -2.052], [1.935, 3.869, -2.052], [1.935, 7.738, -2.052], [0.0, 7.738, -0.684], [0.0, 0.0, -0.684], [0.0, 3.869, -0.684], [3.869, 7.738, -0.684], [3.869, 0.0, -0.684], [3.869, 3.869, -0.684], [0.0, 9.673, 0.684], [0.0, 1.935, 0.684], [0.0, 5.804, 0.684], [3.869, 9.673, 0.684], [3.869, 1.935, 0.684], [3.869, 5.804, 0.684], [1.935, 5.804, 2.052], [1.935, 9.673, 2.052], [1.935, 1.935, 2.052], [5.804, 5.804, 2.052], [5.804, 9.673, 2.052], [5.804, 1.935, 2.052], [1.935, 7.738, 3.42], [1.935, 11.608, 3.42], [1.935, 3.869, 3.42], [5.804, 7.738, 3.42], [5.804, 11.608, 3.42], [5.804, 3.869, 3.42], [3.869, 3.869, 4.788], [3.869, 7.738, 4.788], [3.869, 0.0, 4.788], [7.738, 3.869, 4.788], [7.738, 7.738, 4.788], [7.738, 0.0, 4.788], [3.858, 5.804, 6.162], [3.853, 9.673, 6.159], [3.842, 1.935, 6.156], [7.761, 5.802, 6.166], [7.738, 9.676, 6.162], [7.754, 1.937, 6.154], [5.799, 1.936, 7.478], [5.806, 5.776, 7.504], [5.79, 9.703, 7.518], [1.928, 9.652, 7.55], [1.926, 1.959, 7.57], [1.946, 5.812, 7.577], [5.818, 7.734, 8.824], [5.815, 3.834, 8.872], [1.899, 11.592, 8.907], [5.77, 0.042, 8.892], [1.951, 3.894, 8.968], [1.933, 7.747, 8.985], [3.817, 0.178, 10.28], [7.671, 7.7, 10.312], [7.702, -0.021, 10.292], [3.944, 7.822, 10.273], [3.93, 3.726, 10.323], [7.71, 3.818, 10.327], [4.532, 5.82, 11.685], [4.615, 9.817, 11.654], [7.374, 9.649, 11.883], [7.308, 5.764, 11.877], [3.337, 1.961, 11.963], [0.361, 1.869, 11.882], [5.733, 3.502, 12.621], [2.13, 6.106, 12.995], [2.201, 9.63, 13.06], [5.8, 0.52, 13.178], [6.068, 7.728, 13.803], [1.814, 0.629, 13.978], [1.621, 3.465, 13.812], [7.044, 4.943, 14.659], [4.083, 2.386, 14.778], [7.461, 10.289, 14.799], [3.445, 7.866, 14.99], [5.445, 9.292, 16.744], [5.678, 0.52, 16.194], [3.198, 4.982, 16.054], [5.718, 3.493, 16.858], [5.927, 6.348, 16.981], [2.849, 10.791, 16.373], [0.644, 2.049, 16.302], [0.72, 7.902, 16.423], [3.565, 1.822, 17.606], [3.548, 7.529, 17.807], [7.683, 10.791, 17.635], [8.267, 4.848, 17.191], [1.782, 0.548, 19.36], [1.851, 3.416, 19.213], [6.679, 7.784, 19.452], [1.604, 6.268, 19.408], [1.718, 9.205, 19.074], [6.671, 1.808, 19.242], [4.431, 4.896, 19.542], [4.568, 10.661, 19.408]]}}, {"contact_face": "(100)", "contact_strains_percent": [-3.6, -3.6], "area_angstrom2": 59.9, "formula": "Al36Au29Bi14P32", "electron_barrier_eV": 0.97, "hole_barrier_eV": 1.28, "interface_energy_J_per_m2": 0.53, "k_mesh": [4, 4, 1], "largest_force_eV_per_angstrom": 0.096, "relaxation_settled": true, "thickest_mixed_layer_angstrom": 0.0, "contact_atoms": 43, "contact_atoms_over_3.6_angstrom_from_the_semiconductors": 29, "structure_from_the_learned_potential": {"lattice_angstrom": [[7.738, 0.0, 0.0], [0.0, 7.738, 0.0], [1.431, 1.605, 39.63]], "species": ["Bi", "Bi", "Bi", "Bi", "Au", "Au", "Au", "Au", "Au", "Au", "Al", "Al", "Al", "Al", "P", "P", "P", "P", "Al", "Al", "Al", "Al", "P", "P", "P", "P", "Al", "Al", "Al", "Al", "P", "P", "P", "P", "Al", "Al", "Al", "Al", "P", "P", "P", "P", "Al", "Al", "Al", "Al", "P", "P", "P", "P", "Al", "Al", "Al", "Al", "P", "P", "P", "P", "Al", "Al", "Al", "Al", "P", "P", "P", "P", "Al", "Al", "Al", "Al", "P", "P", "P", "P", "Al", "Al", "Al", "Al", "Au", "Au", "Au", "Au", "Au", "Au", "Bi", "Bi", "Au", "Bi", "Bi", "Au", "Au", "Au", "Au", "Bi", "Bi", "Au", "Au", "Au", "Au", "Bi", "Bi", "Au", "Au", "Au", "Au", "Bi", "Bi", "Au", "Au", "Au", "Au"], "cartesian_positions_angstrom": [[2.856, 5.672, -16.143], [6.702, 1.61, -16.071], [7.201, 5.773, -14.578], [3.334, 1.852, -14.528], [0.542, 1.932, -13.593], [4.406, 5.778, -13.632], [1.95, 4.344, -13.297], [5.816, 0.461, -13.295], [5.841, 3.374, -13.234], [1.969, 7.233, -13.215], [0.054, 3.828, -11.684], [3.938, 7.682, -11.678], [3.883, 3.914, -11.704], [7.742, 0.046, -11.693], [3.839, 1.936, -10.331], [7.708, 5.806, -10.324], [3.89, 5.793, -10.224], [0.023, 1.934, -10.228], [5.78, 1.941, -8.918], [1.911, 5.808, -8.914], [1.955, 1.936, -8.876], [5.823, 5.802, -8.872], [1.936, 3.881, -7.533], [5.804, 0.013, -7.535], [1.935, 7.731, -7.531], [5.803, 3.86, -7.528], [3.868, 3.874, -6.154], [3.87, -0.003, -6.155], [0.001, 3.866, -6.155], [-0.001, 0.005, -6.156], [3.869, 5.804, -4.788], [3.869, 1.935, -4.788], [0.0, 5.804, -4.788], [0.0, 1.935, -4.788], [5.804, 1.935, -3.42], [5.804, 5.804, -3.42], [1.935, 1.935, -3.42], [1.935, 5.804, -3.42], [5.804, 3.869, -2.052], [5.804, 0.0, -2.052], [1.935, 3.869, -2.052], [1.935, 0.0, -2.052], [0.0, 0.0, -0.684], [0.0, 3.869, -0.684], [3.869, 0.0, -0.684], [3.869, 3.869, -0.684], [0.0, 1.935, 0.684], [0.0, 5.804, 0.684], [3.869, 1.935, 0.684], [3.869, 5.804, 0.684], [1.935, 5.804, 2.052], [1.935, 1.935, 2.052], [5.804, 5.804, 2.052], [5.804, 1.935, 2.052], [1.935, 0.0, 3.42], [1.935, 3.869, 3.42], [5.804, 0.0, 3.42], [5.804, 3.869, 3.42], [3.869, 3.869, 4.788], [3.869, 0.0, 4.788], [7.738, 3.869, 4.788], [7.738, 0.0, 4.788], [3.87, 5.81, 6.161], [3.851, 1.929, 6.159], [7.729, 5.804, 6.169], [7.758, 1.933, 6.161], [1.935, 5.827, 7.521], [5.804, 1.929, 7.485], [1.936, 1.93, 7.559], [5.793, 5.799, 7.54], [1.932, 3.902, 8.89], [5.77, 3.829, 8.893], [5.825, 0.027, 8.877], [1.941, 7.725, 8.967], [7.715, 3.907, 10.244], [3.846, 3.8, 10.312], [3.916, 7.742, 10.33], [-0.013, 7.756, 10.362], [4.446, 5.772, 11.799], [3.305, 1.914, 11.917], [0.466, 2.055, 11.84], [7.336, 5.757, 11.852], [5.805, 0.588, 12.226], [1.599, 7.715, 13.254], [5.555, 3.379, 13.432], [2.076, 4.598, 12.994], [6.887, 6.807, 14.382], [4.101, -0.084, 14.688], [0.471, 3.014, 15.386], [5.207, 2.249, 16.194], [3.745, 4.543, 15.477], [1.54, 6.203, 15.743], [7.538, 0.48, 16.676], [6.268, 5.357, 16.869], [2.612, 1.371, 17.394], [1.39, 4.342, 17.95], [6.978, 2.656, 18.467], [5.346, 0.408, 18.447], [3.457, 6.178, 17.92], [0.554, 7.014, 19.347], [4.234, 3.704, 19.378], [1.627, 2.48, 20.188], [7.49, 4.467, 20.544], [5.358, 6.256, 20.517], [3.22, 0.223, 20.361], [2.399, 5.207, 21.904], [6.217, 1.424, 21.23], [5.273, 4.126, 22.36], [3.312, 2.214, 22.745], [1.13, 0.537, 22.279], [7.131, 6.146, 22.917]]}, "structure_relaxed_in_r2scan": {"lattice_angstrom": [[7.738, 0.0, 0.0], [0.0, 7.738, 0.0], [1.222, 1.715, 39.811]], "species": ["Bi", "Bi", "Bi", "Bi", "Au", "Au", "Au", "Au", "Au", "Au", "Al", "Al", "Al", "Al", "P", "P", "P", "P", "Al", "Al", "Al", "Al", "P", "P", "P", "P", "Al", "Al", "Al", "Al", "P", "P", "P", "P", "Al", "Al", "Al", "Al", "P", "P", "P", "P", "Al", "Al", "Al", "Al", "P", "P", "P", "P", "Al", "Al", "Al", "Al", "P", "P", "P", "P", "Al", "Al", "Al", "Al", "P", "P", "P", "P", "Al", "Al", "Al", "Al", "P", "P", "P", "P", "Al", "Al", "Al", "Al", "Au", "Au", "Au", "Au", "Au", "Au", "Bi", "Bi", "Au", "Bi", "Bi", "Au", "Au", "Au", "Au", "Bi", "Bi", "Au", "Au", "Au", "Au", "Bi", "Bi", "Au", "Au", "Au", "Au", "Bi", "Bi", "Au", "Au", "Au", "Au"], "cartesian_positions_angstrom": [[2.868, 5.697, -16.279], [6.777, 1.647, -16.156], [7.183, 5.754, -14.723], [3.443, 1.852, -14.64], [0.545, 1.902, -13.62], [4.362, 5.721, -13.722], [1.929, 4.312, -13.26], [5.804, 0.4, -13.329], [5.846, 3.347, -13.223], [1.984, 7.232, -13.23], [0.067, 3.819, -11.657], [3.966, 7.708, -11.674], [3.867, 3.925, -11.694], [7.707, 0.042, -11.7], [3.83, 1.947, -10.327], [7.706, 5.807, -10.331], [3.888, 5.812, -10.239], [0.008, 1.922, -10.226], [5.769, 1.942, -8.924], [1.909, 5.812, -8.932], [1.944, 1.937, -8.881], [5.817, 5.806, -8.883], [1.931, 3.886, -7.536], [5.799, 0.014, -7.534], [1.931, 7.73, -7.531], [5.8, 3.864, -7.53], [3.864, 3.874, -6.161], [3.867, -0.004, -6.16], [-0.001, 3.867, -6.161], [-0.005, 0.004, -6.161], [3.869, 5.804, -4.788], [3.869, 1.935, -4.788], [0.0, 5.804, -4.788], [0.0, 1.935, -4.788], [5.804, 1.935, -3.42], [5.804, 5.804, -3.42], [1.935, 1.935, -3.42], [1.935, 5.804, -3.42], [5.804, 3.869, -2.052], [5.804, 0.0, -2.052], [1.935, 3.869, -2.052], [1.935, 0.0, -2.052], [0.0, 0.0, -0.684], [0.0, 3.869, -0.684], [3.869, 0.0, -0.684], [3.869, 3.869, -0.684], [0.0, 1.935, 0.684], [0.0, 5.804, 0.684], [3.869, 1.935, 0.684], [3.869, 5.804, 0.684], [1.935, 5.804, 2.052], [1.935, 1.935, 2.052], [5.804, 5.804, 2.052], [5.804, 1.935, 2.052], [1.935, 0.0, 3.42], [1.935, 3.869, 3.42], [5.804, 0.0, 3.42], [5.804, 3.869, 3.42], [3.869, 3.869, 4.788], [3.869, 0.0, 4.788], [7.738, 3.869, 4.788], [7.738, 0.0, 4.788], [3.867, 5.807, 6.162], [3.846, 1.933, 6.156], [7.732, 5.8, 6.164], [7.765, 1.935, 6.155], [1.931, 5.821, 7.532], [5.807, 1.93, 7.47], [1.935, 1.929, 7.576], [5.797, 5.784, 7.542], [1.934, 3.9, 8.908], [5.789, 3.817, 8.897], [5.811, 0.025, 8.842], [1.923, 7.72, 8.971], [7.72, 3.893, 10.274], [3.864, 3.775, 10.297], [3.918, 7.782, 10.294], [-0.055, 7.812, 10.335], [4.507, 5.774, 11.718], [3.313, 1.901, 11.922], [0.431, 2.041, 11.88], [7.376, 5.799, 11.841], [5.77, 0.542, 12.252], [1.644, 7.719, 13.298], [5.501, 3.314, 13.518], [2.152, 4.56, 12.926], [6.957, 6.89, 14.374], [4.119, -0.107, 14.757], [0.586, 2.978, 15.283], [5.276, 2.249, 16.263], [3.69, 4.486, 15.487], [1.534, 6.171, 15.807], [7.494, 0.451, 16.749], [6.298, 5.293, 16.719], [2.575, 1.294, 17.314], [1.346, 4.376, 18.002], [7.047, 2.568, 18.539], [5.296, 0.426, 18.507], [3.515, 6.095, 17.924], [0.498, 7.24, 19.474], [4.371, 3.633, 19.392], [1.652, 2.565, 20.206], [7.439, 4.534, 20.442], [5.243, 6.216, 20.519], [3.191, 0.291, 20.346], [2.464, 5.101, 21.833], [6.15, 1.195, 21.528], [5.344, 4.18, 22.449], [3.225, 2.4, 22.92], [1.203, 0.649, 22.371], [7.252, 6.181, 22.814]]}}], "notes_on_the_results": {"notes": ["the search could add or remove atoms at the chemical potentials given, as if from a reservoir, and the interface energy includes what that gained; had the two crystals been their only source, with pure elements left over, the same cells would give 0.95 J/m², or less if those elements reacted in turn"]}, "run_times": ["structure search with the learned potential PET-MAD, 3 runs (111 to 154 atoms): 361 to 846 s each on 16 vCPUs (AMD EPYC, Intel Xeon).", "r²SCAN relaxation in our DFT code, 3 runs (111 to 154 atoms): 98 to 485 s each on 16 vCPUs (AMD EPYC, Intel Xeon).", "r²SCAN single point in our DFT code (153 atoms): 720 s on 16 vCPUs (AMD EPYC).", "r²SCAN single point in our DFT code, 2 runs (111 to 154 atoms): 155 to 174 s each on 16 vCPUs (Intel Xeon)."]}